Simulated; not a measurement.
{"formula": "Cr3B7O13I", "space_group": "F-43c", "property": "lattice thermal conductivity", "of": {"temperature_K": 300}, "method": {"name": "the phonons' Boltzmann equation with three-phonon, four-phonon and isotope scattering but none by spins, and wave-like tunnelling between branches, on forces from r²SCAN+U", "program": "The DFT code, phono3py 4.13 and FourPhonon 1.3, with our own scripts for the force constants", "known_error": "In our test of r²SCAN near 300 K on 44 crystals that are bonded in three dimensions, it lay typically 13% above single crystals' measured values and 50% above polycrystals', and one in ten was off by a factor of 2. None of those was a metal or a magnet, or held hydrogen."}, "notes": ["The conductivity is a mean over directions, for the perfect lattice as it is at 0 K, whether or not that survives to this temperature.", "The force constants were fitted to the forces in 30 randomly displaced supercells, with Born charges found by perturbation theory with PBEsol+U, on the crystal as relaxed in that, with a U of 2.8 eV on Cr.", "The strongest bonds set the cubic forces' share, which says little of a loosely held atom.", "The carriers' medians are weighted by the heat that each mode carries, and that of the free path needn't be the product of the other two. These medians follow whichever modes still carry the heat, so more scattering can raise them.", "Branches are counted from the lowest at each wavevector.", "The phonons' mesh has 125 wavevectors, and a listed mode's share of the heat is that of all its equivalent wavevectors together. The modes nearest Γ also stand for the longer waves that the mesh misses, so their shares, and those of the lowest frequencies, depend on the mesh.", "Tunnelling between branches is in the conductivity, and is left out of the shares of the heat and of the medians.", "The heat capacity and the diffusivity too are the vibrations' alone.", "Wavevectors q are in the reciprocal axes of the conventional cell.", "The values leave out spin–orbit coupling.", "The remaining notes are on the crystal's structure and ground state.", "In our tests on oxides, the gap in r²SCAN with a U missed measured ones by 0.5 eV on average, and was about as often too wide as too narrow.", "r²SCAN+U can choose the wrong magnetic order, or give one to a crystal that really has none."], "caution": "The crystal's structure or ground state is in some doubt; see the notes after the results.", "structure": {"cell": {"a": 12.191}, "sites": [["Cr", "24c", 0, 0.25, 0.25], ["B", "24d", 0.25, 0, 0], ["B", "32e", 0.0798, 0.0798, 0.0798], ["O", "8a", 0, 0, 0], ["O", "96h", 0.0193, 0.0958, 0.6795], ["I", "8b", 0.25, 0.25, 0.25]], "relaxed_in": "r²SCAN+U (U = 1 eV on Cr)", "starting_structure": "a measured one from the Crystallography Open Database"}, "values": {"conductivity_W_per_m_K": 5.1, "isotopically_pure_conductivity_W_per_m_K": 5.3, "conductivity_in_100_nm_grains_W_per_m_K": 3.6, "frequency_below_which_heat_is_carried_in_100_nm_grains_cm-1": {"50%": 79, "90%": 368}, "percent_of_heat_by_the_lowest_three_branches_in_100_nm_grains": 60, "lattice_thermal_diffusivity_mm2_per_s": 2.1, "isochoric_heat_capacity_MJ_per_m3_K": 2.41, "heat_carriers": {"median_free_path_nm": 48, "median_speed_km_per_s": 3.8, "median_lifetime_ps": 17, "percent_of_heat_capacity_that_carries_half_the_heat": 0.54}, "frequency_below_which_heat_is_carried_cm-1": {"50%": 73, "90%": 253}, "percent_of_heat_by_frequency_cm-1": {"0 to 100": 76, "100 to 200": 10, "200 to 300": 5, "300 to 400": 2, "400 to 500": 1, "500 to 600": 2, "over 600": 4}, "percent_of_heat_by_branch": {"1": 28, "2": 27, "3": 17, "4": 2, "5": 1, "6": 0, "7 to 144": 24}, "modes_that_carry_the_most_heat": [{"branch": 2, "at": "q = (1/5, 1/5, 1/5)", "equivalent_wavevectors": 8, "frequency_cm-1": 48, "speed_km_per_s": 4.5, "lifetime_ps": 25, "percent_of_heat": 12.8}, {"branch": 1, "at": "q = (1/5, 1/5, 1/5)", "equivalent_wavevectors": 8, "frequency_cm-1": 48, "speed_km_per_s": 4.5, "lifetime_ps": 25, "percent_of_heat": 12.8}, {"branch": 3, "at": "q = (1/5, 1/5, 1/5)", "equivalent_wavevectors": 8, "frequency_cm-1": 71, "speed_km_per_s": 5.1, "lifetime_ps": 13, "percent_of_heat": 8.5}, {"branch": 3, "at": "q = (2/5, 0, 0)", "equivalent_wavevectors": 6, "frequency_cm-1": 80, "speed_km_per_s": 3.8, "lifetime_ps": 23, "percent_of_heat": 5.7}, {"branch": 1, "at": "q = (3/5, 1/5, 1/5)", "equivalent_wavevectors": 24, "frequency_cm-1": 75, "speed_km_per_s": 2.3, "lifetime_ps": 20, "percent_of_heat": 5.5}, {"branch": 2, "at": "q = (2/5, 2/5, 0)", "equivalent_wavevectors": 12, "frequency_cm-1": 73, "speed_km_per_s": 2.8, "lifetime_ps": 19, "percent_of_heat": 4.4}, {"branch": 2, "at": "q = (3/5, 1/5, 1/5)", "equivalent_wavevectors": 24, "frequency_cm-1": 77, "speed_km_per_s": 2.2, "lifetime_ps": 17, "percent_of_heat": 4.3}, {"branch": 1, "at": "q = (2/5, 0, 0)", "equivalent_wavevectors": 6, "frequency_cm-1": 50, "speed_km_per_s": 4.1, "lifetime_ps": 12, "percent_of_heat": 3.7}], "heat_capacity_weighted_anharmonic_linewidth_percent_of_frequency": 3.5, "cubic_forces_at_classical_thermal_displacements_percent_of_harmonic": 10, "four_phonon_percent_of_heat_carrying_phonons_scattering": 6, "tunnelling_percent_of_conductivity": 18}, "ground_state": {"method": "r²SCAN+U", "program": "dft", "energy_above_hull_meV_per_atom": 0, "magnetic_order": "antiferromagnetic"}, "notes_on_the_results": {"notes": ["The forces are those of the antiferromagnetic state that was calculated, at 0 K. Its spins or orbitals then have less symmetry than the crystal, so the fit averages the force constants over their domains, and misses the harmonic forces by 0.7%. Heat that the spins carry is left out, and so is their scattering of phonons. That scattering would lower the lattice's part, above all where the spins are disordered. In our test at 300 K, MnF₂, MnO and MnTe, and NiO and Fe₂O₃ with a U, came out at 0.7 to 1.4 times their measured conductivities, but Cr₂O₃ at 3.4 times.", "The conductivity would be 6% higher without four-phonon scattering, and unchanged in the relaxation-time approximation.", "Our own correction for the longest sound waves, which phono3py's mesh samples poorly, gives 18% of the conductivity.", "The grains' walls are taken to scatter every phonon. The conductivity in grains includes 0.89 W/(m K) of tunnelling, which was calculated again with the walls' scattering added to the modes' widths.", "Tunnelling isn't calculated again for the mean values without four-phonon scattering and with one isotope of each element, but is held at 0.89 W/(m K).", "By the fitted force constants, the lowest optical mode at Γ is 98 cm⁻¹, with 98% of its kinetic energy on I; and the lowest mode of the waves that double the cell, at X, is 84 cm⁻¹, moving the atoms mostly across the wavevector, with 78% of its kinetic energy on I and 21% on Cr. A mode can be low because its atoms are heavy, so these shares needn't show which atom is held most loosely.", "A separate calculation of its harmonic spectrum, by frozen waves, found no imaginary mode at its own wavevectors.", "The remaining notes are on the crystal's structure and ground state.", "The lowest calculated mixture of competing phases rests on the fitted energy of Cr, with which that metal's compounds are usually off by 0.1 eV for each of its atoms, and seldom by over 0.3. Alloys and other metal-rich compounds of Cr are left out in r²SCAN+U, and one of them might lower the mixture."]}, "run_times": {"this_property": ["Drawing of randomly displaced supercells: 4 s on 4 vCPUs (AMD EPYC).", "r²SCAN+U single point, 34 runs (spin-polarised): from 27 s (144 atoms, 4 k-points) to 2.5 min (240 atoms, 4 k-points) on 16 vCPUs (AMD EPYC), summing to 37 min.", "PBEsol+U single point, 3 runs (48 atoms, spin-polarised): from 12 s (3×3×3 k-mesh) to 39 s (108 k-points) on 16 vCPUs (AMD EPYC), summing to 64 s.", "PBEsol+U search for the lowest filling of the orbitals (48 atoms, 2×2×2 k-mesh, spin-polarised, light settings): 22 s on 4 vCPUs (AMD EPYC).", "PBEsol+U relaxation (48 atoms, 3×3×3 k-mesh, spin-polarised, 6 steps): 27 s on 16 vCPUs (AMD EPYC).", "PBEsol+U single point with band energies, 3 runs (48 atoms, 108 k-points, spin-polarised): from 52 s (bands at 15 k-points) to 60 s (bands at 44 k-points) on 16 vCPUs (AMD EPYC), summing to 2.9 min.", "PBEsol+U DFPT permittivity and Born charges with their ground state (48 atoms, 50 k-points, further k-points of its own for the field's response, spin-polarised): 4.2 min on 16 vCPUs (AMD EPYC).", "phono3py and FourPhonon, phonon Boltzmann transport with three-phonon scattering and randomly sampled four-phonon processes, after a fit of force constants to given forces (48 atoms, 125 three-phonon q-points): 3.8 min on 16 vCPUs (AMD EPYC).", "Together these used 13 vCPU-hours."]}}